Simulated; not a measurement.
{"formula": "Ca3MgU2N6", "space_group": "C2/m", "property": "magnetic ordering temperature, exchange couplings and magnons", "method": {"name": "r²SCAN fit to collinear orders' energies, with a classical Monte Carlo", "program": "The DFT code and UppASD 6.0.2", "known_error": "Our tests had too few crystals with such spins to give its error."}, "notes": ["The couplings are from the energies of collinear orders, with the relaxed crystal held. 16 runs were made, in cells of up to 24 atoms. The k-meshes have 54 to 120 points.", "The Curie–Weiss temperature is much rougher than an ordering temperature, and can have the wrong sign where couplings compete.", "With the same couplings, quantum spins S would have mean-field and Curie–Weiss temperatures (S + 1)/S times as large as these classical ones.", "The remaining notes are on the crystal's structure and ground state.", "A partly filled 5f shell has several states in r²SCAN, and a calculation can end in one that is up to 0.1 eV per atom above the lowest, with another gap and another ranking of the magnetic orders. In our tests against measurement, r²SCAN bound U₂N₃ too strongly, by 0.12 to 0.15 eV per atom, though it had UN's formation energy right.", "The ground state's moments on uranium are the spins alone, without the orbital moments that spin–orbit coupling brings. The real moments on uranium, and their order, may be quite different, or they may vanish.", "r²SCAN puts the filled 5f levels of uranium too high and the empty ones too low, so the real gap may be much wider than r²SCAN's.", "With spin–orbit coupling a gap in r²SCAN is usually too narrow, so it needn't be nearer the real one than the gap without.", "r²SCAN can choose the wrong magnetic order, or give one to a crystal that really has none."], "caution": "Some of these results are doubtful; see the notes after them.", "structure": {"cell": {"a": 14.63, "b": 3.508, "c": 6.915, "beta": 104.96}, "sites": [["Ca", "2a", 0, 0, 0], ["Ca", "4i", 0.3392, 0, 0.6638], ["Mg", "2c", 0, 0, 0.5], ["U", "4i", 0.3392, 0, 0.182], ["N", "4i", 0.1619, 0, 0.6028], ["N", "4i", 0.1779, 0, 0.0631], ["N", "4i", 0.4876, 0, 0.2499]], "relaxed_in": "r²SCAN", "starting_structure": "a calculated one from the Alexandria database"}, "values": {"neel_temperature_K": null}, "ground_state": {"method": "r²SCAN", "program": "dft", "energy_above_hull_meV_per_atom": 41, "magnetic_order": "antiferromagnetic"}, "notes_on_the_results": {"notes": ["Because of the f moments of U, none of the figures below is given as a value.", "They are fitted to E = −Σ J e·e over pairs of unit vectors, so a positive J favours parallel spins. There are 7 couplings, out to 6.8 Å, which take in those of longer bonds. The fit has no separate term for one bond within that reach, at 6.12 Å, so its coupling is either missing or taken in by others. The model lacks a coupling between spins two steps apart along a row of neighbours, at 7.0 Å, which no order in a merely doubled cell can show. The fit misses the energies by 0.01 meV per spin, where those energies span 8.7 meV per spin. The spins are U 1.0 μB, by the orders' net moments. Spin–orbit coupling is left out, and the functional describes the f moments of U badly, so what follows may be far from the truth.", "The chief couplings in meV, each with the first atom's number of such neighbours and how their spins lie: U–U −3.75 (2 at 3.51 Å, opposed), −0.10 (2 at 3.58 Å, half opposed), +0.23 (1 at 5.55 Å, parallel), +0.90 (1 at 5.88 Å, parallel), +0.19 (2 at 5.93 Å, half opposed), −0.02 (2 at 6.57 Å, opposed), −0.09 (2 at 6.85 Å, opposed).", "All of one atom's couplings add up to: U +8.86 meV. In such a sum each counts as positive where it favours this order. In the model, parallel spins lie 7.6 meV per spin above this order, with the structure held.", "In the model this order is stable against every small turn, so no spiral, canting or other order lies lower. But the coupling that the model lacks, two steps along a row, can turn such an order into a spiral, and usually lowers the ordering temperature. So a spiral isn't ruled out for the crystal.", "In a classical Monte Carlo (UppASD) it orders at 8.5 K, against 34 K in mean field. In one direction its order has next to no stiffness, since its layers or chains are hardly coupled or since couplings cancel, and a lone layer or chain of such spins never quite orders. So the Monte Carlo's figure is only an estimate: the temperature at which the order spreads across the finite sample that was simulated, or across one of its layers. Whether and where the real crystal orders would depend on its anisotropy and on quantum fluctuations, which are left out. The Curie–Weiss temperature is −25 K for these classical spins.", "Magnons, by UppASD's linear spin-wave theory without anisotropy: their band is 20 meV wide, and long waves travel at 8.2 km/s in the fastest direction. The long waves' speed in the slowest direction couldn't be settled."]}, "run_times": {"this_property": ["r²SCAN single point, 14 runs (24 atoms, spin-polarised): from 13 s to 31 s (both of those: 54 k-points) on 16 vCPUs (Intel Xeon), summing to 5.0 min.", "r²SCAN single point, 2 runs (12 atoms, 120 k-points, spin-polarised): 16 to 51 s each on 4 vCPUs.", "UppASD, classical Heisenberg Monte Carlo temperature scan with the model's ground state and spin waves (4 spins and 24 couplings per cell, supercells of some thousands of spins): 28 s on 16 vCPUs (AMD EPYC).", "Together these used 93 vCPU-minutes."]}}